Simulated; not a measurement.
{"formula": "BaNi2(AsO4)2", "space_group": "R-3", "property": "orbital make-up of the electronic states", "method": {"name": "r²SCAN+U (U = 2.4 eV on Ni), with Löwdin's projections of the states", "program": "our DFT code", "known_error": "In our tests on eleven compounds of Cr to Ni, VASP's U, which acts on other orbitals than our DFT code's, gave the d states 1 to 9 points more of the valence edge, in one made the lowest empty state another band's, and moved the d states' centre up by up to 0.4 eV and the anion's p down by up to 0.6 in the five where those were compared, while another choice of orbitals often changes a share by 10 to 60% of itself."}, "notes": ["Our DFT code projects the states on free atoms' orbitals, made orthogonal by Löwdin's method, and our own script averages over energy, so counts and shares are approximate.", "A shell's centre is the mean energy of the middle 80% of its filled states, over all its element's atoms, and its marks are the means around their 10% and 90% points. Its count includes its share of the bonds, so a formally empty shell has one too.", "What a shell has below the lowest energy that is counted, as in the 2s bands of N, O and F, is left out, so its count can be short.", "Energies are from the valence-band top, and states are counted down to −12 eV, or −17 for Ba 5p and As 4s. A shell may have gaps between its marks, so its centre is a mean and needn't be a level. Weight in a distant band can pull a mark far out, and the centre too.", "The U lowers the filled states of the shell that it acts on and raises the empty ones, so these figures depend on its size.", "The shares of the highest filled and the lowest empty state are means over any states that are degenerate with them. Those within 0.3 eV can differ, since a flatter band nearby can outweigh that state.", "The empty d shell of Ba is projected on for the shares, and not for the counts.", "The d shell of Ba is wide enough to take in part of the neighbours' states, so its weight in the filled states can be too high.", "These states are calculated without spin–orbit coupling, which would split Ba 5p.", "The remaining notes are on the crystal's structure and ground state.", "In our tests on oxides of divalent Mn or Ni, the gap in r²SCAN with a U was mostly too narrow, by up to 1.8 eV.", "r²SCAN+U can choose the wrong magnetic order, or give one to a crystal that really has none."], "caution": "Some of these results are doubtful; see the notes after them.", "values": {"filled_shells": {"Ba 5p": {"electrons_per_atom": 6.0, "centre_eV": -10.59, "lower_mark_eV": -10.7, "upper_mark_eV": -10.3}, "Ni 3d": {"electrons_per_atom": 8.2, "centre_eV": -2.26, "lower_mark_eV": -4.9, "upper_mark_eV": -0.5}, "As 4s": {"electrons_per_atom": 0.5, "centre_eV": -8.73, "lower_mark_eV": -9.0, "upper_mark_eV": -6.3}, "As 4p": {"electrons_per_atom": 1.2, "centre_eV": -4.89, "lower_mark_eV": -6.3, "upper_mark_eV": -2.2}, "O 2p": {"electrons_per_atom": 5.1, "centre_eV": -2.7, "lower_mark_eV": -6.3, "upper_mark_eV": -0.6}}, "shares_within_0.3_eV_of_the_valence_band_top_percent": {"O 2p": 71, "Ni 3d": 26, "Ba 5d": 1, "the rest": 2}, "shares_within_0.3_eV_of_the_conduction_band_bottom_percent": {"O 2p": 20, "As 4s": 17, "Ni 3d": 3, "As 4p": 1, "Ba 5d": 1, "the rest": 58}, "shares_of_the_highest_filled_state_percent": {"O 2p": 76, "Ni 3d": 22, "the rest": 2}, "shares_of_the_lowest_empty_state_percent": {"O 2p": 18, "As 4s": 16, "As 4p": 1, "Ba 5d": 1, "the rest": 64}}, "structure": {"cell": {"a": 4.961, "c": 23.681}, "sites": [["Ba", "3a", 0, 0, 0], ["Ni", "6c", 0, 0, 0.1688], ["As", "6c", 0, 0, 0.4268], ["O", "6c", 0, 0, 0.3566], ["O", "18f", 0.0099, 0.3341, 0.1157]], "relaxed_in": "r²SCAN+U (U = 2.4 eV on Ni)", "starting_structure": "a measured one from the Crystallography Open Database"}, "ground_state": {"method": "r²SCAN+U", "program": "our DFT code", "energy_above_hull_meV_per_atom": 0, "magnetic_order": "antiferromagnetic"}, "notes_on_the_results": {"notes": ["The highest energy at which Ba 5p holds most of the states is −10.43 eV, and the next band begins 1.20 eV above that.", "The rest of the states lies in shells that aren't named, such as most elements' outer s, or in no orbital, as between the atoms. At the conduction-band bottom it is so large that the named shells are a poor description. Most metals' empty p shells aren't projected on, so their neighbours' counts and shares take in part of that weight."]}, "run_times": {"this_property": ["Our DFT code, r²SCAN+U single point with density of states, 2 runs (26 atoms, 72 k-points, 588-point k-mesh for the density of states, spin-polarised): 2.4 to 3.0 min each on 16 vCPUs.", "Of these, the runs added for the analysis of the shells used 48 vCPU-minutes.", "Of these, the runs added for the analysis of the band edges used 38 vCPU-minutes."]}}